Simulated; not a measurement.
{"formula": "La2S3", "space_group": "Pnma", "property": "sound speeds, the Debye temperature, and rough estimates of the thermal conductivity", "method": {"name": "Christoffel's equation for sound, starting from the crystal as relaxed in rev-vdW-DF2", "program": "VASP 6.6.1", "run_in": "rev-vdW-DF2", "by_quantity": ["Debye temperature, longitudinal speed of sound, transverse speed of sound: rev-vdW-DF2, from the elastic constants"], "in_general": "The elastic constants, from strained cells in the ground state's own method, give the speeds and the Debye temperature. Cahill's model gives the conductivity of a glass, and Slack's formula a rough one for the crystal, with no scattering calculated and the anharmonicity guessed from Poisson's ratio. In our test on 51 measured crystals, with r²SCAN's elastic constants, Slack's was typically off by a factor of 2.6, either way. The ground state's own program gives the stresses. Our own scripts fit the elastic constants to them, and apply the published formulas."}, "structure": {"cell": {"a": 7.558, "b": 4.142, "c": 15.777}, "sites": [["La", "4c", 0.1441, 0.25, 0.2046], ["La", "4c", 0.2646, 0.25, 0.9559], ["S", "4c", 0.009, 0.25, 0.39], ["S", "4c", 0.1458, 0.25, 0.78], ["S", "4c", 0.3712, 0.25, 0.567]], "relaxed_in": "rev-vdW-DF2", "starting_structure": "a measured one from the Crystallography Open Database"}, "values": {"longitudinal_sound_speed_of_a_polycrystal_in_km/s": 4.95, "shear_sound_speed_of_a_polycrystal_in_km/s": 2.68, "Debye_mean_of_the_sound_speeds_in_km/s": 2.99, "highest_sound_speed_in_any_direction_in_km/s": 5.24, "lowest_sound_speed_in_any_direction_in_km/s": 2.41, "acoustic_impedance_of_a_polycrystal_in_MRayl": 24.9, "Debye_temperature_from_the_elastic_constants_in_K": 305, "least_lattice_thermal_conductivity_at_300_K_by_Cahill's_model_in_W/(m_K)": 0.63, "lattice_thermal_conductivity_at_300_K_by_Slack's_formula_in_W/(m_K)": 2.9}, "notes_on_the_results": {"notes": ["Sound, from the elastic constants by VASP's rev-vdW-DF2: in a polycrystal 4.95 km/s lengthwise and 2.68 in shear, from a bulk modulus of 74.8 GPa, a shear modulus of 36.2 GPa and a density of 5.03 g/cm³. Its acoustic impedance is 24.9 MRayl.", "The three waves' speeds in km/s are 4.56, 2.91 and 2.75 along a; 5.23, 2.91 and 2.69 along b; 4.80, 2.75 and 2.69 along c. Over all directions they range from 2.41 to 5.24.", "Debye temperature: 305 K, from a mean speed of 2.99 km/s, which is over the single crystal's directions and weights the slowest waves most.", "Cahill's model gives 0.63 W/(m K) at 300 K for the conductivity that its lattice would have as a glass, which is roughly the least that it could have.", "Slack's formula gives 2.9 W/(m K) at 300 K, for 20 atoms in the primitive cell and a Grüneisen parameter of 1.72, which is only guessed from Poisson's ratio, 0.29. No scattering of phonons was calculated."]}, "run_times": {"this_calculation": ["The learned potential PET-OMat, finite-difference Hessian to precondition DFT's relaxation, 7 runs (20 atoms): 9 to 12 s each on 4 vCPUs (AMD EPYC), summing to 79 s.", "VASP, rev-vdW-DF2 relaxation in a fixed cell for the elastic constants, 7 runs (20 atoms, 112 k-points): from 11 min to 58 min (both of those: 3 steps) on 32 vCPUs, summing to 2.6 h.", "Together these used 84 vCPU-hours."]}}